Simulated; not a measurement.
{"formula": "ScNi7", "space_group": "Fm-3m", "property": "magnetic moments under pressure", "method": {"name": "r²SCAN, from cells of slightly less and more volume with the shape and atoms relaxed, at 0 K", "program": "dft", "known_error": "In our tests of r²SCAN on three strongly magnetic metals, the net moment's fall with pressure was within 12% of the measured one in two of them, but three times too small in YFe₂, and in 29 crystals whose d ln m/d ln V was 1 or more, another meta-GGA found no magnetic order in half, and typically differed by a factor of two in the rest."}, "notes": ["The remaining notes are on the crystal's structure and ground state.", "r²SCAN can give a metal moments that are too large, or that the real one lacks, and can choose the wrong order."], "structure": {"cell": {"a": 7.147}, "sites": [["Sc", "4a", 0, 0, 0], ["Ni", "4b", 0.5, 0.5, 0.5], ["Ni", "24d", 0, 0.25, 0.25]], "relaxed_in": "r²SCAN", "starting_structure": "a calculated one from the Alexandria database"}, "values": {"log_moment_slope_with_log_volume": 1.69, "hydrostatic_bulk_modulus_GPa": 180}, "ground_state": {"method": "r²SCAN", "program": "dft", "energy_above_hull_meV_per_atom": 100, "magnetic_order": "ferromagnetic"}, "notes_on_the_results": {"notes": ["With 2% less and more volume (steps of 0.02 in ln V), and the shape and atoms relaxed, in the same magnetic order, the pressure changes by +3.76 and −3.42 GPa, which is a bulk modulus of 180 GPa.", "The integral of the spin density's size, which is 0.60 μB per atom, changes by −3.38% when squeezed and by +3.38% when stretched, so d ln m/d ln V is 1.69. The net moment changes by −0.123 and +0.124 μB per formula unit."]}, "run_times": {"this_property": ["r²SCAN relaxation in a fixed cell, 3 runs (8 atoms, 1,024 k-points, spin-polarised, 1 step): 10 to 15 s each on 16 vCPUs (Intel Xeon), summing to 38 s."]}}